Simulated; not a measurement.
{"formula": "RbCa2Cl5", "space_group": "Immm", "property": "refractive index and optical absorption", "method": {"name": "r²SCAN+rVV10 by independent particles, moved to HSE06's gap, without excitons, local fields, phonons or spin–orbit coupling", "program": "dft", "known_error": "In our tests on 54 crystals with direct gaps over 1.2 eV, it missed the refractive index measured below the gap by 3% on average, while Abbe numbers were about a quarter too high, and absorption near the edge was often only half the measured."}, "notes": ["The onsets rest on HSE06's gap, which is too narrow in such halides, and leave out excitons, which lower a real edge and so take back part of that error. In our tests on five, that gap lay from 1.5 eV under the measured edge of absorption to 0.3 above it.", "Coordinates of k are in the reciprocal axes of the conventional cell.", "The remaining notes are on the crystal's structure and ground state.", "The gap of a halide in r²SCAN+rVV10 is typically 25 to 35% too narrow, by our tests."], "structure": {"cell": {"a": 4.18, "b": 6.97, "c": 14.549}, "sites": [["Rb", "2a", 0, 0, 0], ["Ca", "4j", 0.5, 0, 0.3156], ["Cl", "2d", 0.5, 0, 0.5], ["Cl", "8l", 0, 0.2612, 0.3436]], "relaxed_in": "r²SCAN+rVV10", "starting_structure": "a calculated one from the Alexandria database"}, "values": {"refractive_index_at_long_wavelengths": 1.69, "electronic_permittivity": 2.87, "refractive_index_at_589_nm": 1.71, "refractive_index_at_589_nm_by_polarisation": {"along a": 1.7, "along b": 1.72, "along c": 1.72}, "birefringence_at_long_wavelengths": 0.017, "birefringence_at_589_nm": 0.019, "abbe_number": 48, "onset_of_direct_absorption_at_1_per_μm_eV": 6.53, "onset_above_band_gap_eV": 0.29, "onset_of_direct_absorption_at_10_per_μm_eV": 7.3, "direct_absorption_at_589_nm_per_μm": 0, "efficiency_of_an_ideal_solar_cell_0.5_μm_thick_by_direct_absorption_percent": 0.0}, "ground_state": {"method": "r²SCAN+rVV10", "program": "dft", "energy_above_hull_meV_per_atom": 20, "magnetic_order": "none"}, "notes_on_the_results": {"notes": ["Every transition is moved up by 0.91 eV, which makes the least direct gap 6.24 eV, as in HSE06. That is also its band gap.", "The transition across r²SCAN+rVV10's least direct gap, at the zone-boundary point k = (0, 0, 1), is weak: its Kane energy 2|p|²/m is 0.06 eV, as a mean over polarisations (0.19 along a, 0.00 along b and 0.00 along c). The first transition at that point whose mean Kane energy is 1 eV or more lies 1.26 eV higher.", "Some polarisation reaches 1 per μm at 6.41 eV, and at 6.71 eV all of them do, a spread of 0.30 eV. By axis, it is first reached at 6.41 eV along a, 6.71 eV along b and 6.53 eV along c.", "Up to 13 eV, the mean ε₂, smoothed by 0.1 eV, has a peak of 5.2 at 9.2 eV."]}, "run_times": {"this_property": ["HSE06 single point with band energies (8 atoms, 36 k-points, bands at 4 k-points): 11 s on 16 vCPUs (Intel Xeon).", "r²SCAN+rVV10 single point with independent-particle optics (8 atoms, 80 k-points, 81 bands, k·p interpolation between the k-points): 65 s on 4 vCPUs (Intel Xeon).", "r²SCAN+rVV10 single point with independent-particle optics (8 atoms, 80 k-points, 1 k-point for the optics, 32 empty bands): 34 s on 4 vCPUs (Intel Xeon).", "Together these used 9.5 vCPU-minutes."]}}